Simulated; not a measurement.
{"formula": "SrTiV2O8", "space_group": "C2/m", "property": "Seebeck coefficient against doping and temperature", "of": {"carriers": "electrons"}, "method": {"name": "Boltzmann equation at a constant relaxation time, on r²SCAN's bands with spin–orbit coupling", "program": "The DFT code and BoltzTraP2 26.3.1", "known_error": "In our only tests with gaps over 1 eV in r²SCAN, on three oxides and TiCoSb, whose gaps reach 2.2 eV, it fell short of all 14 measured coefficients, typically by a third."}, "notes": ["BoltzTraP2 interpolated the bands from 175 k-points that symmetry leaves distinct, and misses further points near the edges by about 1 meV.", "Each mass is that of one parabolic band with as many electrons and the same conductivity or Seebeck coefficient.", "While one sign of carrier conducts, the coefficient depends on how the relaxation time changes with energy, and not on its length. The second set of values has scattering in proportion to the density of states, which in doped crystals missed measurements by more, nearly always falling short, and sometimes had the wrong sign.", "The highest power factor is sought among the dopings of 10¹⁷ to 10²¹ per cm³ that give the coefficient the carriers' own sign, and leave the Fermi level within 0.5 eV of the gap.", "Doping only moves the Fermi level in the static crystal's bands, which is crude at 10²¹ per cm³. Phonon drag and polarons are left out, and whether the crystal can be so doped or so heated isn't calculated.", "The remaining notes are on the crystal's structure and ground state.", "In our tests on thirteen oxides of pentavalent V, the gap in r²SCAN was from 13% narrower than the measured one to 30% wider, and more often wider."], "caution": "Some of these results are doubtful; see the notes after them.", "structure": {"cell": {"a": 8.569, "b": 5.608, "c": 7.175, "beta": 91.98}, "sites": [["Sr", "2a", 0, 0, 0], ["Ti", "2c", 0, 0, 0.5], ["V", "4i", 0.367, 0, 0.7182], ["O", "4i", 0.2213, 0, 0.5523], ["O", "4i", 0.2962, 0, 0.9287], ["O", "8j", 0.022, 0.2403, 0.3037]], "relaxed_in": "r²SCAN", "starting_structure": "a calculated one, made by putting other elements into a structure from the Materials Project or the Crystallography Open Database and relaxing it with the learned potential PET-OMat"}, "values": {"net_doping_per_cm3": [1e+18, 1e+19, 1e+20, 1e+21], "seebeck_coefficient_microvolt_per_K": {"300 K": [-561, -364, -179, -37], "600 K": [-643, -445, -249, -74], "900 K": [-686, -488, -291, -107]}, "seebeck_coefficient_with_scattering_by_density_of_states_microvolt_per_K": {"300 K": [-502, -306, -136, -24], "600 K": [-601, -404, -213, -41], "900 K": [-647, -449, -253, -64]}, "seebeck_coefficient_by_axis_microvolt_per_K": {"best conducting": {"300 K": [-564, -367, -182, -36], "600 K": [-643, -445, -249, -67], "900 K": [-682, -484, -286, -96]}, "second": {"300 K": [-564, -368, -182, -40], "600 K": [-648, -450, -255, -86], "900 K": [-697, -499, -302, -124]}, "third": {"300 K": [-511, -313, -121, -1], "600 K": [-576, -378, -182, -32], "900 K": [-627, -429, -234, -79]}}, "conductivity_over_relaxation_time_1e18_per_ohm_m_s": {"300 K": [0.022, 0.22, 2.1, 17], "600 K": [0.019, 0.19, 1.9, 15], "900 K": [0.016, 0.16, 1.6, 13]}, "conductivity_over_relaxation_time_by_axis_1e18_per_ohm_m_s": {"best conducting": {"300 K": [0.039, 0.38, 3.8, 31], "600 K": [0.035, 0.35, 3.4, 28], "900 K": [0.029, 0.29, 2.9, 22]}, "second": {"300 K": [0.023, 0.23, 2.3, 19], "600 K": [0.021, 0.21, 2.1, 18], "900 K": [0.019, 0.19, 1.8, 15]}, "third": {"300 K": [0.0037, 0.036, 0.28, 0.62], "600 K": [0.002, 0.02, 0.17, 0.61], "900 K": [0.0013, 0.012, 0.11, 0.56]}}, "fermi_level_above_the_conduction_band_bottom_eV": {"300 K": [-0.1, -0.04, 0.03, 0.2], "600 K": [-0.26, -0.14, -0.02, 0.19], "900 K": [-0.45, -0.27, -0.08, 0.15]}, "conductivity_mass_in_electron_masses": {"300 K": [1.3, 1.3, 1.3, 1.7], "600 K": [1.4, 1.5, 1.5, 1.8], "900 K": [1.7, 1.7, 1.8, 2.2]}, "seebeck_mass_in_electron_masses": {"300 K": [1.7, 1.7, 1.7, 1.2], "600 K": [1.6, 1.6, 1.6, 1.3], "900 K": [1.5, 1.5, 1.5, 1.3]}, "highest_power_factor_over_relaxation_time_1e10_W_per_m_K2_s": {"300 K": 7.0, "600 K": 14, "900 K": 18}, "doping_at_that_power_factor_per_cm3": {"300 K": 2e+20, "600 K": 3e+20, "900 K": 4e+20}, "seebeck_coefficient_at_that_power_factor_microvolt_per_K": {"300 K": -146, "600 K": -168, "900 K": -180}, "gap_of_these_bands_eV": 2.72}, "ground_state": {"method": "r²SCAN", "program": "dft", "energy_above_hull_meV_per_atom": 5, "magnetic_order": "none"}, "notes_on_the_results": {"notes": ["The bands have a gap of 2.72 eV, against a gap of 2.72 eV without spin–orbit coupling.", "Within 0.3 eV of their bottom, the conduction bands have minima at Γ (one valley).", "The values without an axis are for grains of all orientations side by side. In so low a symmetry the axes are the conductivity's principal ones, which are found anew at each doping and temperature. It can conduct under 5% as well along the third as it does at best, so the coefficient there is of little use.", "The remaining notes are on the crystal's structure and ground state.", "The crystal lies 5 meV per atom above another structure of this formula, one built by analogy with a form of SrTiP₂O₈, in space group C2/c."]}, "run_times": {"this_property": ["r²SCAN+SOC single point with band energies, 3 runs (12 atoms, 64 k-points): from 8 s (bands at 13 k-points) to 28 s (bands at 122 k-points) on 16 vCPUs (AMD EPYC), summing to 53 s.", "BoltzTraP2, band interpolation and Boltzmann transport (12 atoms, 12 bands, 175 irreducible k-points): 7 s on 4 vCPUs (AMD EPYC).", "BoltzTraP2, band interpolation and search for valleys (12 atoms, 12 bands, 175 irreducible k-points): 2 s on 4 vCPUs (AMD EPYC).", "Together these used 15 vCPU-minutes."]}}